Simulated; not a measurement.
{"formula": "TlFeBr4", "space_group": "Pnna", "property": "altermagnetism and spin splitting", "method": {"name": "r²SCAN+U+rVV10 (U = 2.5 eV on Fe)", "program": "dft", "known_error": "Its classing of a given order agreed with a second analysis for all 137 antiferromagnets in our tests, and r²SCAN overstated the largest splitting by 40% in the one metal that we set against photoemission (Yang et al., arXiv:2405.12575)."}, "notes": ["These values belong to the calculated collinear order, which may well not be the real one, and another order would have others.", "In the calculated order, spins are opposed in all of the Fe–Fe pairs at 5.21 Å and in none at 5.34 Å. The real crystal's pattern can be another.", "A mean splitting is over a k-mesh with points where symmetry allows no splitting, which in our tests made it typically 5% too low, and can hide most of a small one.", "The remaining notes are on the crystal's structure and ground state.", "In our tests on five chlorides and bromides, the gap in r²SCAN with a U was up to 1.5 eV too narrow.", "r²SCAN+U+rVV10 can choose the wrong magnetic order, or give one to a crystal that really has none."], "caution": "Some of these results are doubtful; see the notes after them.", "structure": {"cell": {"a": 7.732, "b": 10.047, "c": 10.108}, "sites": [["Tl", "4d", 0.1695, 0.25, 0.25], ["Fe", "4c", 0.25, 0, 0.6819], ["Br", "8e", 0.0097, 0.0485, 0.8176], ["Br", "8e", 0.1644, 0.6819, 0.9497]], "relaxed_in": "r²SCAN+U+rVV10 (U = 2.5 eV on Fe)", "starting_structure": "a measured one from the Crystallography Open Database"}, "values": {"is_altermagnet": true, "largest_spin_moment_within_a_sphere_μB": 3.89, "wave_type": "d", "mean_splitting_in_the_top_1_eV_of_filled_states_eV": 0.012, "mean_splitting_in_the_bottom_1_eV_of_empty_states_eV": 0.003, "largest_splitting_in_those_filled_states_eV": 0.091, "is_clearly_below_other_sorts_of_order": false, "best_other_order_less_best_altermagnet_meV_per_magnetic_atom": 0.4}, "ground_state": {"method": "r²SCAN+U+rVV10", "program": "dft", "energy_above_hull_meV_per_atom": 6, "magnetic_order": "antiferromagnetic"}, "notes_on_the_results": {"notes": ["It is an altermagnet, of d-wave type. No translation or inversion takes one spin's atoms to the other's, but a twofold rotation does. So the two spins' bands are split, with a sign that changes across two surfaces through Γ. Of the orders that were searched, the best that isn't an altermagnet lies within 0.5 meV per Fe of it, which is too close to rank. That compares the best order of each sort on the structure and k-points of the search's rougher runs, and so leaves out what each gains by relaxing. An order that alternates from cell to cell is no altermagnet. For each of the 7 distinct ways to double the cell, the one that is most like this order was also run, with no atom moved from this order's own relaxed structure. The lowest of those, which alternates across the (011) planes, lies 2.7 meV per Fe higher. The energy that is given for the best other order counts the lowest of the doubled cells too.", "The splittings leave out spin–orbit coupling, and are between each band and the same band of the other spin at its k-point. The largest splitting found in the top 1 eV of the filled states is 0.091 eV, between −1.01 and −0.92 eV from the valence top, at a point near k = (0.25, 0.33, 0). Bands are paired in order of energy, which understates a splitting where they cross. Here k is in the reciprocal axes of the conventional cell."]}, "run_times": {"this_property": ["r²SCAN+U+rVV10 single point, 8 runs (spin-polarised): from 25 s (24 atoms, 32 k-points) to 58 s (48 atoms, 16 k-points) on 16 vCPUs, summing to 5.4 min."]}}